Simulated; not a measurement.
{"material": "amorphous SiO₂/largely crystalline HfO₂ with an oxide layer of 75% Pr and 25% P", "family": "dipole layers between amorphous silica and largely crystalline hafnia", "design": {"dopant": "Pr", "codopant": "P", "share": 25}, "added_cations_1e14_per_cm2": {"P": 1.81, "Pr": 5.44}, "method": "Learned potentials made this structure. NEP89 quenched the two films, and PET-MAD relaxed them, and then, with every mass set to 25 u, melted the middle of the stack at 5000 K, held it at 3200 K for 4.5 ps, cooled it to 1400 K in 9 ps and then to 100 K, and relaxed it. r²SCAN in our DFT code at 500 eV (PAW, Γ point, dipole correction) then relaxed it for up to 12 steps, towards 0.12 eV/Å. Atoms tagged 0 stayed where the potentials put them, and those tagged 2 moved as one body. The undoped stacks' and crystalline oxides' values were calculated beforehand in our DFT code, with the same PAW files. A threshold shift is the vacuum step of a blank, which is the same stack with a layer of HfO₂, less this stack's. The learned potential is poor for open 4f shells, so it melted La in place of Pr, and only the DFT relaxation tells the two apart. There Pr is trivalent, with its 4f electrons held in the core, so their levels are left out of the gap. In trials with P alone, no chain of bonds joined the silica to the hafnia in 3 of 16 cells. The shift of such a cell is that of two separate faces with the oxide between them, and not of a bonded gate stack.", "check_against_measurements": "This method missed its check: for six elements, differences between mean shifts were 0.32 V off, where 0.25 was allowed and predicting no change gives 0.44. That supports a large change's direction, and not its size. The other quantities are unchecked. No measured shift was compared for P. No measured shift was compared for Pr.", "limits": "There is no silicon channel, gate metal or fixed charge, and the layer was put at the interface by hand. The potentials have no explicit long-range electrostatics. PET-MAD's energies favour large dipoles more than r²SCAN's do, so it probably exaggerates differences between layers. The slab's free faces can set its gap. The melt's height is fixed by an assumed volume for each oxide, which the added thickness mostly repeats.", "note": "This is one small glass. Its step scatters from glass to glass by 0.6 to 1.2 V, depending on the layer, so only the mean of many is a prediction. A state's shares are as our DFT code divides it among the atoms, and another division would give other shares.", "caution": "Some of these results are doubtful; see the notes after them.", "zero_of_the_shifts": "The blank only adds HfO₂ to HfO₂, which should shift nothing, yet its vacuum step lies 0.26 ± 0.05 V from that of the stack with no layer, for an unknown cause. So the zero of these shifts is unsure by about that much, and those from the blank were mostly more negative than the measured ones.", "threshold_shift_of_all_cells_V": {"mean": -0.484, "standard_error": 0.085, "cells": 127, "mean_from_the_stack_with_no_layer": -0.223}, "r2SCAN": {"vacuum_step_hafnia_less_silica_eV": -1.209, "slab_gap_eV": 3.941, "highest_filled_state_shares": {"O": 0.95, "Si": 0.04, "Hf": 0.0, "P": 0.0, "Pr": 0.01}, "lowest_empty_state_shares": {"O": 0.41, "Si": 0.0, "Hf": 0.57, "P": 0.0, "Pr": 0.02}, "threshold_shift_V": -0.645, "largest_force_left_eV_per_angstrom": 0.093, "dopants": {"P": {"effective_coordination_number": 3.97, "oxygen_bond_angstrom": 1.55, "share_of_its_oxygens_on_Si": 0.0, "share_of_its_oxygens_on_Hf": 0.38}, "Pr": {"effective_coordination_number": 5.81, "oxygen_bond_angstrom": 2.454, "share_of_its_oxygens_on_Si": 0.55, "share_of_its_oxygens_on_Hf": 0.34}}, "Si_O_Si_bridges": 41, "oxygens_on_one_Si": 14, "O_O_bonds": 0}, "structure_from_the_learned_potentials": {"cell_angstrom": [10.5, 10.5, 30.0], "elements": "O O O O O O O O O O Si O O Si O Si O Si Si Si O O Si O Si Si O O O O O O O O O Si Si Si Si O O O O Si Si Si Si O O O O O O Si O Si Si Si O Si Si O O O Si O O O O O O O Hf O O Hf O O O Hf Hf O Hf O Hf Hf Hf Hf O Hf O O Hf O O O Hf Hf Hf O O O O O O O O O O O O Hf Hf O Hf Hf O O O Hf O O Hf O O O O O Hf O O O O O O Hf O O Hf O O O O Hf O O P Pr Pr Pr O O O O O Pr O P O O O O O Pr O Pr", "tags": "0000001010011001100101110011100000010111111100110101001010111010101111111112112222111122112121221122222111122212112212111111212121221221221122221111111111111111111111", "positions_angstrom": [[5.554, 1.892, 6.353], [6.562, 4.452, 5.844], [10.26, 9.547, 7.79], [0.335, 1.472, 8.909], [4.855, 10.169, 7.717], [3.696, 0.195, 5.376], [0.465, 7.297, 10.423], [0.95, 10.071, 5.463], [2.639, 9.002, 15.087], [6.982, 8.707, 7.818], [5.445, 3.518, 6.647], [4.913, 9.6, 20.658], [4.142, 0.038, 11.557], [2.313, 3.588, 6.28], [0.058, 5.784, 8.055], [3.472, 7.413, 9.688], [4.313, 5.853, 14.482], [0.138, 5.9, 6.441], [1.889, 1.726, 8.512], [6.356, 0.301, 17.514], [4.656, 7.613, 8.622], [2.411, 6.211, 9.336], [1.347, 8.639, 16.014], [8.113, 3.923, 9.696], [2.177, 0.62, 5.836], [10.296, 10.442, 9.118], [8.63, 4.959, 12.037], [2.104, 9.139, 11.99], [9.274, 2.464, 11.311], [8.821, 9.131, 5.759], [3.919, 3.954, 6.189], [5.776, 3.847, 8.237], [0.394, 7.495, 6.091], [2.238, 0.575, 7.445], [6.264, 9.827, 5.577], [5.777, 10.326, 11.418], [7.304, 8.705, 6.204], [5.02, 4.548, 13.79], [0.761, 5.973, 9.532], [6.73, 4.556, 13.865], [8.894, 0.172, 9.94], [6.09, 5.615, 10.064], [2.969, 8.944, 9.674], [5.385, 5.959, 11.43], [7.601, 5.665, 6.287], [6.919, 4.729, 9.041], [8.443, 1.037, 11.3], [4.875, 0.268, 16.921], [7.612, 5.646, 7.909], [4.182, 7.051, 11.17], [9.173, 5.46, 5.84], [8.725, 0.427, 12.739], [2.057, 3.175, 7.828], [10.387, 9.056, 6.247], [0.743, 9.855, 10.298], [5.102, 0.3, 6.233], [7.714, 5.687, 13.153], [5.566, 8.991, 8.583], [4.746, 4.673, 12.175], [2.743, 10.184, 10.72], [9.23, 4.005, 10.866], [7.103, 7.134, 5.75], [6.128, 9.522, 12.783], [1.957, 2.213, 5.414], [0.612, 8.603, 11.412], [1.336, 4.87, 5.93], [5.912, 9.379, 10.095], [8.599, 6.498, 14.185], [6.523, 6.616, 12.41], [0.149, 4.675, 10.355], [2.638, 1.145, 9.884], [6.776, 1.099, 11.169], [1.251, 2.928, 19.358], [10.011, 1.634, 19.116], [1.31, 6.984, 20.733], [1.322, 7.223, 23.091], [8.449, 6.972, 20.929], [8.38, 4.42, 20.859], [8.322, 5.858, 24.567], [10.072, 4.558, 24.196], [4.824, 1.974, 23.094], [4.824, 5.855, 24.563], [10.102, 5.625, 20.462], [1.357, 1.658, 20.962], [3.033, 5.545, 20.512], [10.066, 0.19, 20.485], [6.57, 9.807, 24.193], [6.575, 4.562, 24.194], [10.044, 4.151, 18.973], [6.527, 0.286, 20.539], [6.571, 8.334, 22.801], [10.405, 8.365, 15.346], [1.321, 1.972, 23.095], [1.34, 9.672, 20.585], [1.321, 8.663, 24.616], [8.32, 0.605, 24.571], [8.319, 8.131, 19.186], [8.43, 2.992, 19.446], [10.07, 9.809, 24.194], [3.073, 3.084, 22.81], [10.072, 3.084, 22.808], [8.319, 8.664, 24.613], [4.826, 3.415, 24.621], [3.157, 9.258, 18.954], [1.287, 4.421, 20.793], [4.738, 6.933, 20.958], [4.814, 4.421, 20.634], [4.819, 0.605, 24.566], [10.072, 8.334, 22.804], [3.072, 8.336, 22.804], [1.328, 9.794, 17.168], [8.322, 7.222, 23.089], [4.808, 8.051, 19.215], [10.008, 9.277, 18.969], [4.821, 7.223, 23.089], [3.073, 4.558, 24.196], [2.96, 4.144, 18.948], [1.323, 5.854, 24.564], [8.194, 1.698, 20.965], [6.594, 5.463, 20.542], [3.234, 6.721, 18.874], [1.192, 4.703, 15.757], [1.326, 8.293, 18.957], [9.914, 6.798, 18.751], [8.323, 3.415, 24.621], [8.211, 9.647, 20.64], [10.069, 5.806, 22.609], [6.475, 1.484, 18.768], [8.322, 1.972, 23.096], [4.853, 1.671, 20.901], [1.321, 3.412, 24.624], [3.064, 0.557, 22.61], [4.751, 3.388, 17.204], [3.072, 5.807, 22.61], [10.068, 0.556, 22.611], [3.1, 0.228, 20.467], [4.822, 8.663, 24.617], [6.569, 0.557, 22.61], [4.754, 2.988, 19.17], [3.054, 1.585, 18.941], [1.319, 0.604, 24.568], [6.574, 5.807, 22.606], [6.575, 3.085, 22.807], [3.07, 9.81, 24.194], [5.172, 7.378, 17.16], [6.599, 6.93, 19.225], [0.562, 3.267, 15.939], [6.691, 3.116, 15.947], [8.47, 9.161, 14.025], [9.754, 6.189, 16.253], [4.759, 3.193, 14.576], [6.335, 7.903, 15.073], [1.245, 2.77, 17.278], [1.549, 7.279, 16.962], [1.046, 2.232, 14.958], [2.77, 0.963, 16.455], [6.715, 3.991, 18.986], [6.529, 7.151, 16.407], [6.576, 9.525, 18.594], [7.397, 0.796, 16.41], [9.964, 8.512, 12.452], [6.825, 5.646, 16.352], [7.834, 7.778, 17.04], [3.372, 5.392, 16.764], [9.544, 3.545, 16.081], [4.355, 8.286, 13.695]]}, "structure_after_r2SCAN": {"cell_angstrom": [10.5, 10.5, 30.0], "elements": "O O O O O O O O O O Si O O Si O Si O Si Si Si O O Si O Si Si O O O O O O O O O Si Si Si Si O O O O Si Si Si Si O O O O O O Si O Si Si Si O Si Si O O O Si O O O O O O O Hf O O Hf O O O Hf Hf O Hf O Hf Hf Hf Hf O Hf O O Hf O O O Hf Hf Hf O O O O O O O O O O O O Hf Hf O Hf Hf O O O Hf O O Hf O O O O O Hf O O O O O O Hf O O Hf O O O O Hf O O P Pr Pr Pr O O O O O Pr O P O O O O O Pr O Pr", "tags": "0000001010011001100101110011100000010111111100110101001010111010101111111112112222111122112121221122222111122212112212111111212121221221221122221111111111111111111111", "positions_angstrom": [[5.554, 1.892, 6.353], [6.562, 4.452, 5.844], [10.26, 9.547, 7.79], [0.335, 1.472, 8.909], [4.855, 10.169, 7.717], [3.696, 0.195, 5.376], [0.446, 7.341, 10.336], [0.95, 10.071, 5.463], [2.572, 9.164, 15.02], [6.982, 8.707, 7.818], [5.445, 3.518, 6.647], [4.808, 9.855, 20.608], [4.129, 0.014, 11.556], [2.313, 3.588, 6.28], [0.058, 5.784, 8.055], [3.462, 7.424, 9.678], [4.235, 5.999, 14.425], [0.138, 5.9, 6.441], [1.889, 1.726, 8.512], [6.255, 0.591, 17.477], [4.656, 7.613, 8.622], [2.412, 6.204, 9.359], [1.27, 8.829, 15.942], [8.104, 3.942, 9.721], [2.177, 0.62, 5.836], [10.296, 10.442, 9.118], [8.609, 4.921, 12.092], [2.108, 9.114, 11.974], [9.281, 2.456, 11.287], [8.821, 9.131, 5.759], [3.919, 3.954, 6.189], [5.776, 3.847, 8.237], [0.394, 7.495, 6.091], [2.238, 0.575, 7.445], [6.264, 9.827, 5.577], [5.777, 10.347, 11.401], [7.304, 8.705, 6.204], [4.924, 4.659, 13.772], [0.756, 5.976, 9.53], [6.644, 4.655, 13.886], [8.863, 0.188, 9.868], [6.07, 5.63, 10.039], [2.942, 8.951, 9.639], [5.391, 6.009, 11.406], [7.601, 5.665, 6.287], [6.919, 4.729, 9.041], [8.441, 1.033, 11.246], [4.807, 0.57, 16.819], [7.612, 5.646, 7.909], [4.192, 7.116, 11.167], [9.173, 5.46, 5.84], [8.776, 0.346, 12.624], [2.057, 3.175, 7.828], [10.387, 9.056, 6.247], [0.718, 9.882, 10.332], [5.102, 0.3, 6.233], [7.687, 5.717, 13.158], [5.566, 8.991, 8.583], [4.716, 4.744, 12.151], [2.729, 10.177, 10.705], [9.223, 4.009, 10.892], [7.103, 7.134, 5.75], [6.122, 9.552, 12.764], [1.957, 2.213, 5.414], [0.605, 8.588, 11.401], [1.336, 4.87, 5.93], [5.914, 9.392, 10.088], [8.546, 6.556, 14.189], [6.547, 6.658, 12.363], [0.132, 4.707, 10.38], [2.637, 1.142, 9.884], [6.768, 1.125, 11.148], [1.128, 3.184, 19.301], [9.888, 1.891, 19.095], [1.194, 7.24, 20.688], [1.203, 7.471, 23.038], [8.347, 7.227, 20.875], [8.272, 4.676, 20.818], [8.203, 6.105, 24.514], [9.953, 4.806, 24.142], [4.706, 2.222, 23.041], [4.706, 6.102, 24.51], [9.987, 5.883, 20.405], [1.258, 1.914, 20.907], [2.902, 5.813, 20.454], [9.949, 0.437, 20.436], [6.451, 10.054, 24.14], [6.456, 4.809, 24.141], [9.919, 4.414, 18.899], [6.412, 0.541, 20.494], [6.452, 8.582, 22.748], [10.321, 8.529, 15.302], [1.202, 2.22, 23.042], [1.236, 9.932, 20.526], [1.202, 8.911, 24.563], [8.201, 0.852, 24.517], [8.221, 8.39, 19.12], [8.309, 3.258, 19.415], [9.951, 10.056, 24.141], [2.954, 3.331, 22.756], [9.954, 3.332, 22.754], [8.2, 8.911, 24.56], [4.707, 3.662, 24.567], [3.06, 9.538, 18.899], [1.154, 4.673, 20.746], [4.617, 7.192, 20.912], [4.687, 4.69, 20.567], [4.7, 0.852, 24.513], [9.953, 8.581, 22.751], [2.953, 8.583, 22.751], [1.236, 10.002, 17.084], [8.203, 7.47, 23.035], [4.701, 8.311, 19.165], [9.908, 9.54, 18.921], [4.702, 7.47, 23.036], [2.954, 4.806, 24.143], [2.81, 4.416, 18.894], [1.204, 6.101, 24.511], [8.064, 1.953, 20.92], [6.477, 5.717, 20.488], [3.133, 6.999, 18.828], [1.185, 4.946, 15.789], [1.234, 8.571, 18.893], [9.805, 7.054, 18.691], [8.204, 3.663, 24.567], [8.092, 9.901, 20.577], [9.95, 6.053, 22.555], [6.3, 1.743, 18.754], [8.203, 2.219, 23.042], [4.718, 1.931, 20.864], [1.203, 3.66, 24.57], [2.946, 0.804, 22.556], [4.621, 3.706, 17.183], [2.953, 6.055, 22.556], [9.949, 0.804, 22.557], [2.996, 0.492, 20.412], [4.703, 8.91, 24.564], [6.45, 0.804, 22.556], [4.607, 3.25, 19.121], [2.938, 1.841, 18.87], [1.2, 0.851, 24.515], [6.455, 6.054, 22.553], [6.456, 3.333, 22.753], [2.952, 10.057, 24.141], [5.093, 7.575, 17.113], [6.492, 7.204, 19.204], [0.531, 3.517, 15.88], [6.575, 3.372, 15.963], [8.406, 9.092, 13.924], [9.713, 6.374, 16.276], [4.647, 3.316, 14.567], [6.253, 8.034, 15.009], [1.112, 2.942, 17.23], [1.46, 7.489, 16.919], [1.072, 2.527, 14.881], [2.658, 1.197, 16.402], [6.603, 4.248, 18.942], [6.455, 7.336, 16.365], [6.47, 9.791, 18.518], [7.357, 1.152, 16.47], [9.987, 8.395, 12.45], [6.767, 5.838, 16.36], [7.743, 7.997, 16.986], [3.306, 5.682, 16.742], [9.52, 3.824, 15.955], [4.258, 8.374, 13.59]]}, "notes_on_the_results": {"known_limit": "Where our DFT code holds a lanthanide's 4f shell in the core, it uses pslibrary's PAW files with an added f projector. That projector was set by agreement with VASP, so a repeat in VASP isn't wholly independent. "}, "run_times": ["melt and quench of 2 cells with the learned potential PET-MAD, 64 runs (166 atoms): 2,110 to 5,185 s each on 4 vCPUs (AMD EPYC, Intel Xeon).", "r²SCAN relaxation in our DFT code, 127 runs (166 atoms): 153 to 1,042 s each on 16 vCPUs (AMD EPYC, Intel Xeon).", "HSE06 single point in our DFT code, 4 runs (166 atoms): 473 to 722 s each on 16 vCPUs (AMD EPYC)."]}